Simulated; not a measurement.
{"material": "amorphous Al₀.₈Ti₀.₂O₁.₆ on Si₃Ge", "family": "amorphous insulators on silicon, germanium and other cubic channels", "design": {"channel": "Si3Ge", "host": "Al", "guest": "Ti", "share": 0.2, "nitrogen": 0}, "what": "one cell of amorphous Al₀.₈Ti₀.₂O₁.₆", "formula": "Al36Ti9O72", "method": "Quenched from the melt with the learned potential PET-MAD, which also gave the vibrations, and relaxed with its cell in r²SCAN (our DFT code). The gap with vibrations is from one snapshot, so its difference from the gap at rest is noisy. A gap is at Γ. It passes over one filled level for every 20 anions, and up to as many empty ones that are spread over fewer than ten atoms. Our DFT code is version 0.2.0, and VASP is version 6.6.1, in our patched build r10. PET-MAD gives forces in two ways, as the gradient of its energy and by a quicker direct prediction, which needn't agree with it. This cell was quenched with the gradient, and the glasses in the method's own check against measurements with the direct forces. The optical permittivity is from r²SCAN in VASP.", "check_against_measurements": {"summary": "This method failed its check, against internal photoemission from one group on 12 channels and photoemission from seven groups on silicon. Between channels, a change in the insulator's conduction edge over the channel's valence edge was 0.68 eV off (root mean square), where 0.5 was allowed and predicting no change gives 0.70. A change of insulator was 0.69 eV off for electrons, against 0.64, and 0.87 for holes, against 0.92. Without silica, both were about twice as far off as predicting no change. Against internal photoemission, the conduction edges of insulators other than silica lay 0.5 eV too low on silicon, on average, and 0.5 eV too high on germanium. Barriers for holes were 0.7 eV too high on average, and Al₂O₃'s and HfO₂'s on silicon 0.9 to 2.3 eV too high. Nine of the alloy channels weren't compared, SiGe among them. The channel's gap, which the barrier for electrons subtracts, is unchecked, as are the density, the permittivity and the bonds.", "properties": {}}, "caveats": ["By our own rule, a cell is partly crystallised if its cations' strongest Bragg peak is over half a perfect crystal's. Glassy ones have 0.15 to 0.4 of it, and some lie between.", "The hybrid's gaps of these glasses can miss those of real films by about 2 eV either way. Silica's is 9.9 eV against a measured 8.9 (Afanas'ev and Stesmans, 2000)."], "quench_ps": 13.8, "partly_crystallised": false, "density_g_cm3": 3.008, "optical_permittivity_zz": 2.952, "gap_ev": {"r2scan": 3.745, "hse06": 5.098, "dielectric_dependent_pbe0": 6.822, "dielectric_dependent_pbe0_with_vibrations": 6.584}, "cations": {"Al": {"anions_around": 4.444, "median_bond_angstrom": 1.8}, "Ti": {"anions_around": 5.222, "median_bond_angstrom": 1.914}}, "largest_force_left_ev_angstrom": 0.045, "structure_from_learned_potential": {"lattice_angstrom": [[11.221, 0.0, 0.0], [0.0, 11.221, 0.0], [0.0, 0.0, 11.221]], "sites_fractional": [["O", 0.8893, 0.6587, 0.7464], ["Al", 0.222, 0.4349, 0.9391], ["O", 0.4841, 0.1501, 0.9182], ["O", 0.3038, 0.7023, 0.6653], ["Al", 0.7955, 0.1387, 0.1024], ["O", 0.9619, 0.9178, 0.8168], ["Al", 0.7166, 0.4006, 0.7755], ["O", 0.1323, 0.7226, 0.8959], ["O", 0.8872, 0.3471, 0.5209], ["Al", 0.9782, 0.9807, 0.9602], ["O", 0.4058, 0.3342, 0.7254], ["O", 0.7803, 0.7901, 0.3046], ["O", 0.207, 0.7492, 0.4323], ["O", 0.7211, 0.1643, 0.4795], ["O", 0.8406, 0.981, 0.0464], ["O", 0.0886, 0.9254, 0.2958], ["O", 0.2727, 0.8699, 0.1879], ["O", 0.4981, 0.2404, 0.5322], ["Al", 0.5972, 0.1191, 0.5675], ["Al", 0.9382, 0.2847, 0.6578], ["O", 0.4156, 0.6741, 0.1853], ["O", 0.6221, 0.6105, 0.318], ["O", 0.6485, 0.1559, 0.1425], ["O", 0.88, 0.5274, 0.3374], ["O", 0.1376, 0.4863, 0.3382], ["Al", 0.9909, 0.4424, 0.4175], ["Ti", 0.4436, 0.82, 0.1067], ["O", 0.6264, 0.8358, 0.1077], ["Al", 0.3571, 0.3304, 0.1999], ["Al", 0.0228, 0.9759, 0.4249], ["O", 0.601, 0.7624, 0.738], ["Al", 0.9219, 0.2625, 0.9303], ["O", 0.6403, 0.9692, 0.8803], ["Al", 0.7365, 0.3212, 0.4872], ["Al", 0.4011, 0.1006, 0.039], ["O", 0.4529, 0.0699, 0.3766], ["O", 0.0393, 0.5052, 0.5646], ["Al", 0.1753, 0.7933, 0.2884], ["O", 0.0519, 0.133, 0.4239], ["Ti", 0.8027, 0.6631, 0.3941], ["O", 0.0221, 0.1325, 0.9462], ["O", 0.2415, 0.5685, 0.0434], ["O", 0.3331, 0.9206, 0.5373], ["Al", 0.6412, 0.9285, 0.7179], ["O", 0.5746, 0.9612, 0.5671], ["Al", 0.3724, 0.1863, 0.4482], ["O", 0.4637, 0.4465, 0.1688], ["Al", 0.1871, 0.6626, 0.7662], ["O", 0.5077, 0.5312, 0.6093], ["Al", 0.537, 0.0899, 0.2332], ["Al", 0.1684, 0.9915, 0.1525], ["O", 0.8673, 0.341, 0.7883], ["O", 0.261, 0.1564, 0.5448], ["O", 0.9618, 0.129, 0.6559], ["O", 0.186, 0.5051, 0.7904], ["Al", 0.1609, 0.4348, 0.6517], ["Al", 0.478, 0.6784, 0.3402], ["O", 0.794, 0.8912, 0.685], ["O", 0.6147, 0.3146, 0.8561], ["O", 0.7612, 0.7661, 0.9198], ["O", 0.28, 0.2741, 0.93], ["O", 0.9391, 0.7264, 0.4661], ["Al", 0.2741, 0.4567, 0.4067], ["Ti", 0.8875, 0.4226, 0.1804], ["O", 0.999, 0.5025, 0.1129], ["O", 0.1301, 0.6845, 0.1897], ["O", 0.7486, 0.6253, 0.5459], ["Ti", 0.2142, 0.8265, 0.5692], ["O", 0.6627, 0.3704, 0.3608], ["O", 0.8767, 0.9759, 0.4778], ["Al", 0.716, 0.8975, 0.9968], ["Al", 0.4164, 0.5658, 0.057], ["Al", 0.0046, 0.1846, 0.2837], ["O", 0.11, 0.1405, 0.1788], ["O", 0.6595, 0.0017, 0.3098], ["O", 0.2798, 0.4731, 0.5616], ["O", 0.3946, 0.4585, 0.938], ["O", 0.3346, 0.3188, 0.3575], ["O", 0.0959, 0.2954, 0.6453], ["Al", 0.6268, 0.6335, 0.6438], ["Al", 0.4709, 0.9014, 0.4622], ["Al", 0.6527, 0.8573, 0.2581], ["Ti", 0.4437, 0.3145, 0.8737], ["O", 0.6706, 0.364, 0.6259], ["O", 0.4835, 0.7335, 0.5003], ["O", 0.3794, 0.5687, 0.3946], ["Ti", 0.1527, 0.2184, 0.0236], ["O", 0.0831, 0.9537, 0.574], ["O", 0.3401, 0.8026, 0.985], ["O", 0.9729, 0.333, 0.3027], ["O", 0.2175, 0.3673, 0.1338], ["O", 0.4677, 0.9871, 0.1233], ["O", 0.8894, 0.2784, 0.0911], ["O", 0.672, 0.5516, 0.7859], ["Al", 0.6414, 0.1406, 0.8701], ["Al", 0.1131, 0.1468, 0.5727], ["Al", 0.9238, 0.9769, 0.6466], ["Al", 0.6317, 0.6778, 0.8766], ["O", 0.8686, 0.1106, 0.2585], ["O", 0.0723, 0.3464, 0.944], ["O", 0.5047, 0.8353, 0.3125], ["O", 0.6451, 0.1055, 0.7142], ["O", 0.4193, 0.1964, 0.1648], ["O", 0.5259, 0.6577, 0.9865], ["O", 0.0848, 0.9014, 0.0474], ["Al", 0.8586, 0.7987, 0.8004], ["Al", 0.784, 0.0584, 0.3808], ["O", 0.2495, 0.0704, 0.0319], ["O", 0.7345, 0.4716, 0.1372], ["Al", 0.1432, 0.5226, 0.1738], ["Ti", 0.6172, 0.4658, 0.243], ["Al", 0.5095, 0.3733, 0.618], ["Al", 0.3844, 0.6147, 0.5548], ["Ti", 0.189, 0.7579, 0.0368], ["Ti", 0.9585, 0.6474, 0.6042], ["O", 0.089, 0.728, 0.6597], ["O", 0.7846, 0.1709, 0.9351]]}, "structure_after_r2scan": {"lattice_angstrom": [[11.185, 0.04, -0.043], [0.04, 11.465, 0.221], [-0.043, 0.221, 11.0]], "sites_fractional": [["O", 0.8969, 0.6648, 0.7518], ["Al", 0.2203, 0.4306, 0.956], ["O", 0.4882, 0.1568, 0.9223], ["O", 0.3073, 0.6931, 0.6732], ["Al", 0.7864, 0.1441, 0.1002], ["O", 0.964, 0.9167, 0.8189], ["Al", 0.726, 0.4076, 0.7614], ["O", 0.1348, 0.7321, 0.8886], ["O", 0.8925, 0.3316, 0.5054], ["Al", 0.9706, 0.9788, 0.962], ["O", 0.381, 0.3361, 0.7286], ["O", 0.7761, 0.788, 0.299], ["O", 0.2046, 0.7461, 0.4343], ["O", 0.7176, 0.1613, 0.4745], ["O", 0.8316, 0.9838, 0.0462], ["O", 0.0829, 0.9256, 0.2953], ["O", 0.2692, 0.8703, 0.1978], ["O", 0.5007, 0.2519, 0.5506], ["Al", 0.5809, 0.1113, 0.5438], ["Al", 0.9412, 0.2774, 0.6498], ["O", 0.4236, 0.6815, 0.1833], ["O", 0.6276, 0.6026, 0.3181], ["O", 0.6447, 0.1711, 0.1487], ["O", 0.8784, 0.5232, 0.327], ["O", 0.1342, 0.4949, 0.3385], ["Al", 0.9889, 0.4391, 0.4126], ["Ti", 0.4291, 0.8387, 0.1235], ["O", 0.6117, 0.8415, 0.1105], ["Al", 0.3558, 0.3423, 0.2007], ["Al", 0.026, 0.9791, 0.4266], ["O", 0.6108, 0.7606, 0.738], ["Al", 0.914, 0.2592, 0.9244], ["O", 0.6381, 0.966, 0.878], ["Al", 0.7372, 0.3138, 0.4774], ["Al", 0.3964, 0.1135, 0.045], ["O", 0.4785, 0.1102, 0.3943], ["O", 0.0251, 0.4965, 0.5697], ["Al", 0.1623, 0.7917, 0.2909], ["O", 0.058, 0.1317, 0.4214], ["Ti", 0.8064, 0.659, 0.3862], ["O", 0.0117, 0.1281, 0.9387], ["O", 0.2461, 0.5854, 0.043], ["O", 0.3425, 0.8994, 0.5411], ["Al", 0.6438, 0.926, 0.7147], ["O", 0.5824, 0.9499, 0.5608], ["Al", 0.3774, 0.21, 0.4595], ["O", 0.464, 0.4551, 0.1733], ["Al", 0.1849, 0.6531, 0.769], ["O", 0.5088, 0.5191, 0.6334], ["Al", 0.5383, 0.1047, 0.2424], ["Al", 0.1642, 0.9899, 0.1548], ["O", 0.8713, 0.3367, 0.7799], ["O", 0.2678, 0.1496, 0.5457], ["O", 0.9705, 0.1247, 0.6549], ["O", 0.1764, 0.5003, 0.8013], ["Al", 0.1541, 0.4323, 0.6602], ["Al", 0.4855, 0.6685, 0.3382], ["O", 0.7975, 0.8937, 0.686], ["O", 0.5965, 0.3289, 0.8108], ["O", 0.7653, 0.7665, 0.9279], ["O", 0.2801, 0.2678, 0.9431], ["O", 0.9464, 0.7155, 0.4532], ["Al", 0.2712, 0.4687, 0.4109], ["Ti", 0.8897, 0.425, 0.1676], ["O", 0.0013, 0.5074, 0.0995], ["O", 0.1231, 0.6907, 0.186], ["O", 0.7574, 0.6276, 0.546], ["Ti", 0.2128, 0.8171, 0.5724], ["O", 0.6754, 0.3631, 0.3396], ["O", 0.8799, 0.9778, 0.4779], ["Al", 0.7113, 0.8928, 0.9996], ["Al", 0.4187, 0.5721, 0.0536], ["Al", 0.0025, 0.1888, 0.2807], ["O", 0.1061, 0.1391, 0.175], ["O", 0.6594, 0.0012, 0.3081], ["O", 0.2687, 0.4808, 0.5678], ["O", 0.3864, 0.4547, 0.9457], ["O", 0.3308, 0.3342, 0.3622], ["O", 0.1001, 0.2923, 0.6425], ["Al", 0.6235, 0.6359, 0.637], ["Al", 0.4825, 0.8603, 0.4905], ["Al", 0.6476, 0.8614, 0.2624], ["Ti", 0.4339, 0.3176, 0.8749], ["O", 0.6861, 0.3755, 0.61], ["O", 0.5087, 0.7077, 0.5225], ["O", 0.3793, 0.5764, 0.4045], ["Ti", 0.1438, 0.205, 0.0151], ["O", 0.0858, 0.9434, 0.5758], ["O", 0.3433, 0.8137, 0.9898], ["O", 0.9828, 0.3366, 0.2912], ["O", 0.2187, 0.3886, 0.1297], ["O", 0.4611, 0.0014, 0.1424], ["O", 0.8817, 0.2802, 0.0832], ["O", 0.6908, 0.5539, 0.7823], ["Al", 0.6336, 0.128, 0.8573], ["Al", 0.1198, 0.1498, 0.5721], ["Al", 0.9294, 0.9754, 0.6494], ["Al", 0.6446, 0.6707, 0.8753], ["O", 0.8676, 0.1154, 0.2561], ["O", 0.0695, 0.3357, 0.9435], ["O", 0.5057, 0.8267, 0.3311], ["O", 0.6305, 0.0977, 0.7011], ["O", 0.4112, 0.2081, 0.1681], ["O", 0.5369, 0.6368, 0.9776], ["O", 0.0826, 0.9034, 0.0487], ["Al", 0.8616, 0.799, 0.8041], ["Al", 0.7829, 0.0589, 0.3798], ["O", 0.2489, 0.0647, 0.0329], ["O", 0.7392, 0.4799, 0.1189], ["Al", 0.1407, 0.5334, 0.1718], ["Ti", 0.6249, 0.4689, 0.231], ["Al", 0.5241, 0.3637, 0.6522], ["Al", 0.3862, 0.5991, 0.5719], ["Ti", 0.1896, 0.7623, 0.0315], ["Ti", 0.9508, 0.6409, 0.6025], ["O", 0.0913, 0.7122, 0.6515], ["O", 0.7692, 0.1765, 0.9278]]}, "run_times": ["r²SCAN and HSE06 on the channel's crystal in our DFT code (8 atoms): 120 s on 16 vCPUs (Intel Xeon).", "melt and quench of the insulator on the channel with PET-MAD, 10 runs (234 atoms): 665 to 1,582 s each on 16 vCPUs (AMD EPYC, Intel Xeon).", "r²SCAN relaxation of the stack in our DFT code, 10 runs (234 atoms): 103 to 419 s each on 16 vCPUs (AMD EPYC, Intel Xeon).", "melt, quench and vibrations of the glass with PET-MAD, on its energy's gradient, 6 runs (117 atoms): 2,584 to 2,956 s each on 4 vCPUs (Intel Xeon).", "r²SCAN relaxation of the glass in our DFT code, 6 runs (117 atoms): 108 to 408 s each on 16 vCPUs (AMD EPYC, Intel Xeon).", "levels of the glass in our DFT code, once with HSE06 and twice with dielectric-dependent PBE0, 6 runs (117 atoms): 160 to 321 s each on 16 vCPUs (AMD EPYC, Intel Xeon)."]}